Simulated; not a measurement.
{"formula": "C12H6Br4O4S", "space_group": "C2/c", "property": "refractive index and optical absorption", "method": {"name": "r²SCAN+rVV10 by independent particles, moved to HSE06's gap, without excitons, local fields, phonons or spin–orbit coupling", "program": "dft", "known_error": "In our tests on three crystals of molecules or rare-gas atoms the refractive index was 6 to 9% too high, partly because their relaxed cells are denser than the measured ones."}, "notes": ["Local fields, which are strong in a molecule or a molecular ion, would lower the index most along its bonds, and can halve the birefringence, though they hardly changed a carbonate's.", "The onsets rest on HSE06's gap, which is too narrow in such crystals, and leave out excitons, which lower a real edge and so take back much of that error, or reverse it. In our two tests, that gap lay 0.3 and 0.4 eV above the measured edge of absorption.", "Coordinates of k are in the reciprocal axes of the conventional cell.", "The remaining notes are on the crystal's structure and ground state.", "In a crystal of molecules, the gap in r²SCAN+rVV10 was typically 35 to 45% narrower than by G₀W₀ in our tests."], "structure": {"cell": {"a": 13.496, "b": 11.929, "c": 9.104, "beta": 92.34}, "sites": [["C", "8f", 0.0732, 0.2035, 0.4316], ["C", "8f", 0.0938, 0.2741, 0.3148], ["C", "8f", 0.1432, 0.1252, 0.4768], ["C", "8f", 0.1828, 0.2676, 0.2437], ["C", "8f", 0.2344, 0.115, 0.4084], ["C", "8f", 0.2482, 0.3114, 0.7081], ["H", "8f", 0.0031, 0.208, 0.4851], ["H", "8f", 0.1433, 0.4698, 0.5997], ["H", "8f", 0.1973, 0.3221, 0.1519], ["O", "8f", 0.0372, 0.4273, 0.1265], ["O", "8f", 0.2034, 0.4641, 0.5434], ["S", "4e", 0, 0.3664, 0.25], ["Br", "8f", 0.1164, 0.0276, 0.6328], ["Br", "8f", 0.1281, 0.3276, 0.805]], "relaxed_in": "r²SCAN+rVV10", "starting_structure": "a measured one from the Crystallography Open Database"}, "values": {"refractive_index_at_long_wavelengths": 1.87, "electronic_permittivity": 3.51, "refractive_index_at_589_nm": 1.93, "refractive_index_at_589_nm_by_polarisation": {"at 31° from c": 1.84, "along b": 1.87, "at 28° from a": 2.09}, "birefringence_at_long_wavelengths": 0.227, "birefringence_at_589_nm": 0.249, "abbe_number": 20, "onset_of_direct_absorption_at_1_per_μm_eV": 4.19, "onset_above_band_gap_eV": 0.14, "onset_of_direct_absorption_at_10_per_μm_eV": 4.25, "direct_absorption_at_589_nm_per_μm": 0, "efficiency_of_an_ideal_solar_cell_0.5_μm_thick_by_direct_absorption_percent": 0.0}, "ground_state": {"method": "r²SCAN+rVV10", "program": "dft", "energy_above_hull_meV_per_atom": 265, "magnetic_order": "none"}, "notes_on_the_results": {"notes": ["Every transition is moved up by 0.76 eV, which makes the least direct gap 4.06 eV, as in HSE06. That is also its band gap, to within 0.02 eV.", "The transition across r²SCAN+rVV10's least direct gap, at a point near k = (0, 0.67, 0), is weak: its Kane energy 2|p|²/m is 0.08 eV, as a mean over polarisations. The first transition at that point whose mean Kane energy is 1 eV or more lies 0.43 eV higher.", "Some polarisation reaches 1 per μm at 4.07 eV, and at 4.28 eV all of them do, a spread of 0.21 eV. The first polarisation lies at 25° from a and the last along b, 90° apart. In between, the strongest absorption falls back to 1.6 per μm, at 4.17 eV.", "Up to 11 eV, the mean ε₂, smoothed by 0.1 eV, has 5 peaks, of which the lowest in energy and the most prominent are 4.9 at 5.1 eV, 1.6 at 6.8 eV, 3.0 at 8.5 eV and 4.4 at 10.7 eV."]}, "run_times": {"this_property": ["HSE06 single point with band energies (54 atoms, 8 k-points, bands at 5 k-points): 40 s on 32 vCPUs (Intel Xeon).", "r²SCAN+rVV10 single point with independent-particle optics (54 atoms, 24 k-points, 12-point k-mesh for the optics, 270 bands, k·p interpolation between the k-points): 59 s on 16 vCPUs (Intel Xeon).", "r²SCAN+rVV10 single point with independent-particle optics (54 atoms, 24 k-points, 1 k-point for the optics, 83 empty bands): 21 s on 16 vCPUs (AMD EPYC).", "Together these used 43 vCPU-minutes."]}}